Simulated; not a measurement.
{"title": "CF₃I breaking its C–I bond, on bare rutile SnO₂(110)", "sort": "an etchant's dissociation", "process": "chemical etching, by neutral molecules or atoms in a vacuum, with no ions, light or solvent", "equation": "the surface + CF₃I(g) → CF₃ (on 1 O and 1 Sn) + I (on 1 Sn)", "notation": "A star marks an atom that is bound to the rest of the solid, a dot a dangling bond, and (g) one molecule or atom in the gas.", "surface": "bare rutile SnO₂(110).", "molecules": ["CF₃I, trifluoroiodomethane"], "series": [{"series": "A molecule breaks one of its bonds on a bare surface (the surface: bare rutile SnO₂(110))", "what_changes": "the etchant", "here": "CF₃I"}, {"series": "A molecule breaks one of its bonds on a bare surface (the etchant: CF₃I)", "what_changes": "the surface and its site", "here": "bare rutile SnO₂(110)"}], "method": {"slab": "The slab was cut from the bulk crystal, with 4 trilayers, of which the lowest 2 are held. Its back is bare and relaxed. For this record DFT relaxed all but the 72 held atoms of the slab's 144 (Sn₄₈O₉₆), in a periodic cell of 11.71 by 11.71 Å at 70° (1.29 nm²) that is 30 Å high. The cell's sides and the held atoms' places were set beforehand, with our DFT code, another plane-wave PAW code.", "dft": "Plane-wave PAW DFT in VASP 6.6.1, with a cutoff of 500 eV, the Γ point alone, Gaussian smearing of 0.01 eV and a dipole correction. Each gas is one molecule in a box, at the same cutoff. The PAW datasets are VASP's C_GW_new, F_GW_new, I, O_GW_new and Sn_d, whose projectors are applied in real space on slabs. Structures were converged on r²SCAN+rVV10's own forces, to 0.03 eV/Å unless a doubt says otherwise, by our optimiser, in which a learned potential only chooses the next point. Each energy is then a single point from a fresh start, with its total moment held at a whole number. Where a closed shell on a slab had orbitals that polarise easily, or a narrow gap, a start with opposed moments was tried too, and a triplet if that won, if the gap was narrow or, in r²SCAN+rVV10, if one atom had filled and empty levels close together. A molecule with a small gap was tried at other total moments. Other methods began from r²SCAN+rVV10's moments, and on a slab kept an open shell's total. The lowest state is given, and that search can miss a lower one. The values in HSE06-D3(BJ), rev-vdW-DF2 and RPBE are such single points on r²SCAN+rVV10's structures, and not those methods' own minima or saddles. RPBE has no dispersion term, so can put a state that dispersion binds, as it does a large adsorbed molecule, far too high. Short launches in RPBE start each run, seed its spins, and print the charges of r²SCAN+rVV10's orbitals, which they then hold still. Their energies and forces, of which VASP can warn, aren't used. HSE06's exact exchange is on VASP's coarser grid (PRECFOCK = Fast), which by an estimate puts about 1% of such cases off by 0.02 to 0.05 eV, or over 10% of a small value.", "search": "Paths were searched with the potential PET-MAD (PET-MAD-S 1.6, learned from r²SCAN without spin), with D3(BJ) added. From 1 choice of reacting atoms it relaxed 112 poses with the bonds half made, tried to climb from 6 of them to saddles, and drove the bonds from 10 other starts, and found 12 paths, repeats included. 2 of the lowest paths were then tried in DFT. The record gives one that runs downhill from the gas if there is one, and otherwise the lowest, preferring those without side reactions. Each saddle has a negative curvature in DFT, and was followed down on both sides. A lower path, or another reaction altogether, may exist. Any barrier between the gas and the path's start wasn't searched for in DFT. Beside those counts, a second search from 23 new starts, with another learned potential, offered DFT one further path. The lowest product was also sought by a second search, from new starts.", "zero_point_terms": "They are harmonic, from the vibrations of 14 atoms at and around the reacting bonds, with all the others held. DFT's are from central differences of 0.03 Å, which soften the turning of an X–H, so that a free H₂'s or HF's reads up to about 200i cm⁻¹. "}, "known_errors": ["This sort of step hasn't been checked against measurements. Where 17 saddles from the same search were set against experiments, mostly for small molecules on silicon and metals, r²SCAN+rVV10's energy from the gas was off by 0.38 eV on average (70% of their mean size), and too low in 16. These checks, and any counts of repeated searches, are from calculations in our DFT code, another code. The quickest 26 of 28 steps that were searched afresh in both codes had the same sort of outcome, though in one a search found only a part of the path. Their r²SCAN+rVV10 barriers and other energies differed by a mean 0.018 eV (under 2%), and by at most 0.05 eV but for two reaction energies (0.13 and 0.28 eV), whose searches probably found different products. The other 2 weren't compared.", "In a random 44 steps with a whole barrier, a harder search from another seed moved that by a mean 0.04 eV (3%), and lowered no highest saddle by over 0.05 eV, but in two it found only a barrier 0.3 or 0.5 eV (5 or 48%) higher. Of eight with a partial or stray path, it lowered one by 1.05 eV (75% of those barriers' mean). Of 11 with no barrier, it gave a saddle in one. ", "Energies are electronic ones, extrapolated to no smearing, with no zero-point, thermal or entropy terms and no spin–orbit coupling. They hold for this slab and coverage, and the slab's size wasn't varied for this case.", "The usual search tries only some starts, at nearby pairs of sites, so for a dissociation it can miss a much easier route, such as an attack from another side or by a farther atom."], "doubts": ["Binding on this face changes with the number of layers. On the bare slab, split water is bound about 0.1 eV (6%) more weakly than with five or six."], "reacting_bonds": {"mechanism_searched": "One C–I bond parts. The halves were drawn towards open atoms of the surface, but are free to end anywhere, or to part further.", "site_and_mechanism": "with I drawn to Sn and C to O", "bonds_to_break": ["I149–C145"], "pairs_that_the_search_drew_together": ["Sn115–I149", "O139–C145"]}, "outcome": "One saddle was found on the path.", "values": [{"quantity": "barrier", "definition": "The energy of the saddle less that of the path's start.", "eV": {"r²SCAN+rVV10": 1.51, "HSE06-D3(BJ)": 1.72, "rev-vdW-DF2": 1.51, "RPBE": 1.66}, "agreement": "The slab's 3 methods with dispersion span 0.21 eV, or 14% of r²SCAN+rVV10's value.", "zero_point_term_to_add_eV": {"r²SCAN+rVV10": -0.02}}, {"quantity": "saddle's energy from the gas", "definition": "The energy of the saddle less that of the reactants apart. It's negative where the saddle lies below the gas's level.", "eV": {"r²SCAN+rVV10": 0.5, "HSE06-D3(BJ)": 0.69, "rev-vdW-DF2": 0.6, "RPBE": 1.57}, "agreement": "The slab's 3 methods with dispersion agree on the sign, and span 0.19 eV, or 38% of r²SCAN+rVV10's value. RPBE, without dispersion, has the same sign as r²SCAN+rVV10.", "zero_point_term_to_add_eV": {"r²SCAN+rVV10": 0.0}}, {"quantity": "reverse barrier", "definition": "The energy of the saddle less that of the path's end.", "eV": {"r²SCAN+rVV10": 3.42, "HSE06-D3(BJ)": null, "rev-vdW-DF2": 3.07, "RPBE": 2.89}, "agreement": "The slab's 2 methods with dispersion span 0.35 eV, or 10% of r²SCAN+rVV10's value.", "zero_point_term_to_add_eV": {"r²SCAN+rVV10": -0.05}}, {"quantity": "adsorption energy", "definition": "The energy of the path's start less that of the reactants apart. It's negative where the gas binds, before it reacts. Only places near the reacting sites were searched.", "eV": {"r²SCAN+rVV10": -1.01, "HSE06-D3(BJ)": -1.03, "rev-vdW-DF2": -0.91, "RPBE": -0.09}, "agreement": "The slab's 3 methods with dispersion agree on the sign, and span 0.12 eV, or 12% of r²SCAN+rVV10's value. RPBE, without dispersion, has the same sign as r²SCAN+rVV10.", "zero_point_term_to_add_eV": {"r²SCAN+rVV10": 0.02}}, {"quantity": "reaction energy", "definition": "The energy of the path's end less that of the reactants apart. It's negative where the step releases energy. The product is the minimum in which this path ends, and may not be the lowest.", "eV": {"r²SCAN+rVV10": -2.93, "HSE06-D3(BJ)": null, "rev-vdW-DF2": -2.47, "RPBE": -1.32}, "agreement": "The slab's 2 methods with dispersion agree on the sign, and span 0.46 eV, or 16% of r²SCAN+rVV10's value. RPBE, without dispersion, has the same sign as r²SCAN+rVV10.", "zero_point_term_to_add_eV": {"r²SCAN+rVV10": 0.05}}], "rate_constants": {"about": "log₁₀ of rates in s⁻¹ over one saddle at one site, by harmonic transition-state theory. Each takes its method's energies, and r²SCAN+rVV10's quantum vibrations of the atoms that the zero-point terms cover, with those under 50 cm⁻¹ raised to that. The spread is that of the methods with dispersion. It isn't the whole error, since tunnelling, other paths, anharmonic motion and the other atoms' entropy are left out. None is given where a barrier is too low for the theory, or from a molecule that the method binds by under 3kT. They haven't been checked against measurements, and aren't rates of growth or etching.", "tables": [{"of": "From the gas over the saddle. It's for a free site and an ideal gas at 1 Torr, and holds while adsorbed molecules mostly desorb again. None is given where they would mostly fill the site.", "rates": [{"celsius": 250, "log10_per_second": {"r²SCAN+rVV10": -4.2, "HSE06-D3(BJ)": -6.0, "rev-vdW-DF2": -5.2, "RPBE": -14.5}, "spread_in_decades": 1.8}, {"celsius": 600, "log10_per_second": {"r²SCAN+rVV10": -1.8, "HSE06-D3(BJ)": -2.9, "rev-vdW-DF2": -2.4, "RPBE": -8.0}, "spread_in_decades": 1.1}]}, {"of": "From the path's start over the saddle. The molecule can desorb instead, so this doesn't rank gases by how readily they react.", "rates": [{"celsius": 25, "log10_per_second": {"r²SCAN+rVV10": -12.7, "HSE06-D3(BJ)": -16.2, "rev-vdW-DF2": -12.7, "RPBE": null}, "spread_in_decades": 3.5}, {"celsius": 250, "log10_per_second": {"r²SCAN+rVV10": -1.8, "HSE06-D3(BJ)": -3.7, "rev-vdW-DF2": -1.7, "RPBE": null}, "spread_in_decades": 2.0}, {"celsius": 600, "log10_per_second": {"r²SCAN+rVV10": 4.1, "HSE06-D3(BJ)": 2.9, "rev-vdW-DF2": 4.1, "RPBE": null}, "spread_in_decades": 1.2}]}, {"of": "Backwards from the path's end over the saddle.", "rates": [{"celsius": 25, "log10_per_second": {"r²SCAN+rVV10": -44.1, "rev-vdW-DF2": -38.1, "RPBE": -35.0}, "spread_in_decades": 6.0}, {"celsius": 250, "log10_per_second": {"r²SCAN+rVV10": -19.3, "rev-vdW-DF2": -15.9, "RPBE": -14.2}, "spread_in_decades": 3.4}, {"celsius": 600, "log10_per_second": {"r²SCAN+rVV10": -6.2, "rev-vdW-DF2": -4.1, "RPBE": -3.1}, "spread_in_decades": 2.1}]}]}, "notes": ["A separate search over sites and conformers found no product of this equation alone that lies more than 0.05 eV below this path's.", "HSE06-D3(BJ) gave no energy for the path's end. Its calculation crashed, or ran out of time or memory."], "states": {"about": "All of these are r²SCAN+rVV10's, unless a key names another method. An atom's number is its place in the cell, and a bonded neighbour is any atom within about 1.3 times the sum of the covalent radii, which at a saddle can be a mere contact. Energies count from the surface before the step, with any arriving gas far away. An imaginary wavenumber is from DFT's curvature along a direction that the optimiser's model gave, so its size is roughly a lower limit. Stiff vibrations are the harmonic ones above 1300 cm⁻¹, of the atoms around the reacting bonds alone. A slab's gap and edges are those of the whole thin slab at its k-points, surface states and underside included, so they aren't the material's own. Where a molecule has no bound empty level, its LUMO is a state of its box. The dipole is the whole cell's, and is positive where its positive end is on top. Bader's charges are from VASP's smooth valence density, in basins that critic2 found, and in tests lay up to 0.23 e from those of our DFT code (about 6% of Si's, and 10% of H's). ", "in_order": [{"state": "the surface before the step", "is": "a minimum", "bonded_neighbours_Å": {"Sn115": "O103 1.99, O133 2.05, O138 2.05, O127 2.05, O132 2.05", "O139": "Sn126 1.98, Sn121 1.98"}, "bader_charges_e": {"Sn115": 2.49, "O139": -1.2}, "gap_eV": {"r²SCAN+rVV10": 1.39, "HSE06-D3(BJ)": 2.37}, "band_edges_from_the_vacuum_eV": {"r²SCAN+rVV10": {"highest_filled": -7.83, "lowest_empty": -6.43}, "HSE06-D3(BJ)": {"highest_filled": -8.66, "lowest_empty": -6.29}}, "dipole_e_Å": -0.04}, {"state": "the arriving gas", "is": "a molecule of CIF₃", "lengths_Å": {"I149–C145": 2.16}, "bonded_neighbours_Å": {"C145": "F147 1.33, F148 1.33, F146 1.33, I149 2.16", "I149": "C145 2.16"}, "bader_charges_e": {"C145": 1.85, "I149": 0.13}, "homo_lumo_gap_eV": {"r²SCAN+rVV10": 4.69, "HSE06-D3(BJ)": 5.58}}, {"state": "the path's start", "is": "a minimum", "energy_eV": -1.01, "lengths_Å": {"I149–C145": 2.21, "Sn115–I149": 3.06, "O139–C145": 3.4}, "bonded_neighbours_Å": {"Sn115": "O103 2.04, O127 2.06, O132 2.06, O133 2.07, O138 2.07, I149 3.06", "O139": "Sn126 1.98, Sn121 1.98", "C145": "F148 1.32, F146 1.32, F147 1.33, I149 2.21", "I149": "C145 2.21, Sn115 3.06"}, "bader_charges_e": {"Sn115": 2.43, "O139": -1.2, "C145": 1.86, "I149": 0.23, "sum over the atoms from the gas": 0.13}, "gap_eV": {"r²SCAN+rVV10": 1.46, "HSE06-D3(BJ)": 2.44}, "dipole_e_Å": 0.26}, {"state": "the saddle", "is": "a saddle", "energy_eV": 0.5, "lengths_Å": {"I149–C145": 2.95, "Sn115–I149": 2.85, "O139–C145": 2.18}, "imaginary_wavenumber_per_cm": 214, "stiff_vibrations_per_cm": [1371], "bonded_neighbours_Å": {"Sn115": "O103 2.07, O127 2.08, O132 2.08, O133 2.08, O138 2.08, I149 2.85", "O139": "Sn121 2.04, Sn126 2.04", "C145": "F148 1.29, F146 1.29, F147 1.32", "I149": "Sn115 2.85"}, "bader_charges_e": {"Sn115": 2.39, "O139": -1.16, "C145": 2.27, "I149": -0.22, "sum over the atoms from the gas": 0.13}, "gap_eV": {"r²SCAN+rVV10": 1.32, "HSE06-D3(BJ)": 2.0}, "dipole_e_Å": 0.5}, {"state": "the path's end", "is": "a minimum", "energy_eV": -2.93, "lengths_Å": {"I149–C145": 4.24, "Sn115–I149": 2.74, "O139–C145": 1.33}, "bonded_neighbours_Å": {"Sn115": "O132 2.08, O127 2.08, O133 2.11, O138 2.11, O103 2.12, I149 2.74", "O139": "C145 1.33, Sn121 2.22, Sn126 2.22", "C145": "F147 1.32, F148 1.32, F146 1.43, O139 1.33", "I149": "Sn115 2.74"}, "bader_charges_e": {"Sn115": 2.32, "O139": -1.28, "C145": 2.5, "I149": -0.38, "sum over the atoms from the gas": 0.16}, "gap_eV": {"r²SCAN+rVV10": 0.61}, "dipole_e_Å": -0.07, "other_bonds_since_the_reactants": "Sn118–F146 formed"}]}, "structures": {"about": "Positions in Å of the reacting groups and the atoms that hold them, with the vacuum along +z. The minima and saddles are r²SCAN+rVV10's. The slab is periodic in its plane, so two bonded atoms may be printed a cell apart.", "the path's start": "O103 9.80 2.73 15.39; Sn115 9.76 2.78 17.43; Sn118 13.62 -2.73 17.33; Sn121 13.01 0.93 17.73; Sn126 10.38 -0.90 17.73; O127 10.39 4.74 17.44; O132 7.70 2.86 17.44; O133 11.81 2.67 17.66; O138 9.16 0.82 17.67; O139 11.71 -0.01 18.90; C145 10.43 1.88 21.42; F146 11.71 1.93 21.09; F147 10.30 2.10 22.73; F148 9.93 0.69 21.13; I149 9.29 3.46 20.37", "the saddle": "O103 9.78 2.76 15.42; Sn115 9.80 2.73 17.49; Sn118 13.64 -2.76 17.32; Sn121 13.04 0.94 17.66; Sn126 10.36 -0.93 17.66; O127 10.41 4.71 17.57; O132 7.73 2.83 17.58; O133 11.88 2.64 17.44; O138 9.16 0.75 17.44; O139 11.63 0.12 18.87; C145 11.64 0.15 21.04; F146 12.92 0.11 20.89; F147 11.38 0.72 22.20; F148 11.01 -0.97 20.95; I149 9.98 2.47 20.32", "the path's end": "O103 9.79 2.75 15.46; Sn115 9.77 2.77 17.58; Sn118 13.62 -2.73 17.36; Sn121 13.11 0.99 17.55; Sn126 10.29 -0.98 17.55; O127 10.42 4.74 17.48; O132 7.69 2.84 17.49; O133 11.87 2.62 17.50; O138 9.19 0.74 17.51; O139 11.83 -0.18 18.94; C145 12.26 -0.80 20.04; F146 13.06 -1.94 19.71; F147 13.06 -0.04 20.77; F148 11.28 -1.28 20.77; I149 9.85 2.68 20.31"}, "run_times": ["search for the step's paths with the learned potential PET-MAD and D3(BJ) (149 atoms): 2,046 s on 16 vCPUs (AMD EPYC).", "starts for a second search with the learned potential PET-MAD and D3(BJ) (149 atoms): 878 s on 8 vCPUs (Intel Xeon).", "searches for saddles and their ends with a learned potential, and not DFT (149 atoms): 15 s on one shared H100.", "single points on a second search's paths with the learned potential PET-MAD and D3(BJ) (149 atoms): 73 s on 4 vCPUs (AMD EPYC).", "r²SCAN+rVV10 relaxation in VASP, with the learned potential PET-MAD choosing the steps, 6 runs (144 to 149 atoms): 562 to 1,672 s each on 32 vCPUs (AMD EPYC, Intel Xeon).", "r²SCAN+rVV10 single point in VASP, after a rough start in RPBE, 9 runs (144 to 149 atoms): 494 to 10,120 s each on 32 vCPUs (AMD EPYC, Intel Xeon).", "r²SCAN+rVV10 relaxation of a molecule in VASP, with the learned potential PET-MAD choosing the steps (5 atoms): 181 s on 8 vCPUs (AMD EPYC).", "r²SCAN+rVV10 single point of a molecule in VASP, after a rough start in RPBE (5 atoms): 87 s on 8 vCPUs (Intel Xeon).", "r²SCAN+rVV10 search for saddles and their ends in VASP, with the learned potential PET-MAD choosing the steps (149 atoms): 7,201 s on 32 vCPUs (Intel Xeon).", "search for the lowest product with the learned potential PET-MAD and D3(BJ) (149 atoms): 618 s on 16 vCPUs (AMD EPYC).", "first guesses at the step's saddles with the learned potential PET-MAD and D3(BJ) (149 atoms): 407 s on 16 vCPUs (Intel Xeon).", "relaxations with a learned potential, and not DFT (149 atoms): 45 s on one shared H100.", "checks of the proposed structures with the learned potential PET-MAD and D3(BJ) (149 atoms): 22 s on 8 vCPUs (Intel Xeon).", "rev-vdW-DF2 single point of a molecule in VASP, after a rough start in RPBE (5 atoms): 42 s on 8 vCPUs (AMD EPYC).", "RPBE single point of a molecule in VASP, after a rough start in RPBE (5 atoms): 22 s on 8 vCPUs (AMD EPYC).", "HSE06-D3(BJ) single point of a molecule in VASP, after a rough start in RPBE (5 atoms): 36 s on 8 vCPUs (AMD EPYC).", "rev-vdW-DF2 single point in VASP, after a rough start in RPBE, 4 runs (144 to 149 atoms): 1,073 to 7,435 s each on 16 vCPUs (AMD EPYC).", "RPBE single point in VASP, after a rough start in RPBE, 4 runs (144 to 149 atoms): 881 to 4,238 s each on 16 vCPUs (AMD EPYC).", "HSE06-D3(BJ) single point in VASP, after a rough start in RPBE, 3 runs (144 to 149 atoms): 1,620 to 9,480 s each on 32 vCPUs (AMD EPYC).", "a single point in VASP, with no result as it passed its time limit, 2 runs: 54,004 s each on 32 vCPUs (Intel Xeon).", "r²SCAN+rVV10 force constants by finite differences in VASP, 4 runs (144 to 149 atoms): 8,261 to 14,540 s each on 32 vCPUs (AMD EPYC, Intel Xeon).", "r²SCAN+rVV10 force constants by finite differences in VASP (5 atoms): 777 s on 8 vCPUs (AMD EPYC)."]}